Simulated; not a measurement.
{"formula": "Fr2NaTbBr6", "space_group": "Fm-3m", "property": "relaxed structure and formation energy", "method": {"name": "r²SCAN+rVV10", "program": "our DFT code", "known_error": "On compounds with a large volume per atom in our tests, it missed measured formation enthalpies by 0.06 eV per atom and volumes by 1.7% on average."}, "notes": ["DFT took every step of the relaxation. No distortion of lower symmetry was looked for, except any that an order of spins or orbitals brings, so the crystal may be unstable against one.", "The values with spin–orbit coupling rest on a further run, with no atom moved. All the others leave it out.", "The hull is built from a list of measured and predicted phases of these elements, in the same method. Most of those were relaxed by a learned potential and then loosely by DFT, which in a few left the potential's cell as it was.", "Our list of phases has no other structure of this formula, so none was compared.", "Nearly all the compounds of Fr from which the hull is built are copies of like elements' compounds, so a missing competing phase is likelier than usual.", "Tb is calculated as trivalent, with its 4f electrons held in the core, so their moment and levels are left out. Its PAW file is pslibrary's, regenerated with an added f projector that was set by agreement with VASP.", "Holding 4f in the core leaves false steps in formation energy from one lanthanide to the next. The energy above the hull mostly cancels these steps. A frozen 4f shell overstates the lanthanides' contraction. In our r²SCAN tests against measured cells, insulators' volumes were typically 2% too large with Pr or Nd and 1 to 2% too small with Dy to Tm, against 0.5% too large with Y, La or Lu.", "Francium has no stable isotope, so this crystal is radioactive.", "The gap in r²SCAN+rVV10 is usually too narrow, but the 4f levels that are left out, above all Pr's and Tb's, can really lie inside a wide gap, and make the real one narrower still.", "With spin–orbit coupling a gap in r²SCAN+rVV10 is usually too narrow, so it needn't be nearer the real one than the gap without.", "Its values with spin–orbit coupling are our DFT code's without it, plus the changes that VASP finds in r²SCAN, since our DFT code can't add it with our PAW files that hold 4f electrons in the core."], "structure": {"cell": {"a": 11.273}, "sites": [["Fr", "8c", 0.25, 0.25, 0.25], ["Na", "4a", 0, 0, 0], ["Tb", "4b", 0.5, 0.5, 0.5], ["Br", "24e", 0.2534, 0, 0]], "relaxed_in": "r²SCAN+rVV10", "before_relaxation": {"source": "a guess, made by putting other elements into another crystal's structure, with its cell estimated from like compounds, by learned potentials and a fit to DFT's volumes", "space_group": "Fm-3m", "cell": {"a": 11.456}, "sites": [["Fr", "8c", 0.25, 0.25, 0.25], ["Na", "4a", 0, 0, 0], ["Tb", "4b", 0.5, 0.5, 0.5], ["Br", "24e", 0.2562, 0, 0]]}}, "values": {"formation_energy_eV_per_atom": -2.089, "energy_above_hull_meV_per_atom": 0, "band_gap_eV": 4.77, "gap_is_direct": true, "least_direct_gap_eV": 4.77, "density_g_per_cm3": 5.13, "volume_Å3_per_atom": 35.81, "magnetic_order_without_4f_moments": "none", "formation_energy_with_spin_orbit_eV_per_atom": -2.082, "band_gap_with_spin_orbit_eV": 4.62, "least_direct_gap_with_spin_orbit_eV": 4.62, "dimensions_of_bonding": 3, "is_polar": false, "nearest_neighbours_Å": {"Tb–Br": 2.78, "Na–Br": 2.86, "Fr–Br": 3.99}, "neighbours": {"Fr": "12 Br at 3.99 Å [FrBr₁₂ cuboctahedron]", "Na": "6 Br at 2.86 Å [NaBr₆ octahedron]", "Tb": "6 Br at 2.78 Å [TbBr₆ octahedron]", "Br": "1 Tb at 2.78 Å, 1 Na at 2.86 Å and 4 Fr at 3.99 Å"}, "lowest_mixture_of_other_formulas": [{"formula": "Fr3Tb2Br9", "space_group": "R-3c", "share_of_atoms": 0.467, "formation_energy_eV_per_atom": -2.152, "structure_is_by_analogy": true}, {"formula": "Fr3TbBr6", "space_group": "C2/c", "share_of_atoms": 0.333, "formation_energy_eV_per_atom": -2.112, "structure_is_by_analogy": true}, {"formula": "NaBr", "space_group": "Fm-3m", "share_of_atoms": 0.2, "formation_energy_eV_per_atom": -1.8, "structure_is_from": "the Materials Project"}], "energy_above_that_mixture_meV_per_atom": -21}, "notes_on_the_results": {"notes": ["Through its 6 Br, Na shares corners with 6 Tb. Through its 6 Br, Tb shares corners with 6 Na. That count leaves out Fr.", "The formation energy is relative to bcc Fr (a calculated form, as the solid has never been made), bcc Na, hcp Tb (taken without spin, though weak 5d moments would lower that metal by about 20 meV per atom in r²SCAN with 4f frozen) and solid Br₂.", "The relaxed crystal is itself among the listed phases, one built by analogy with a form of Cs₂NaYBr₆.", "No moments survive from a start with parallel spins.", "The band gap is direct, at Γ.", "In VASP's r²SCAN, the gap with spin–orbit coupling is 4.67 eV, against 4.83 eV without it. Its band edges weren't searched for again with spin–orbit coupling, so its gap with that may be too wide."]}, "run_times": {"relaxation_and_ground_state": ["Our DFT code, r²SCAN+rVV10 single point (10 atoms, 3×3×3 k-mesh, spin-polarised): 62 s on 4 vCPUs (Intel Xeon).", "Our DFT code, r²SCAN+rVV10 relaxation (10 atoms, 3×3×3 k-mesh, 7 steps): 2.6 min on 4 vCPUs (Intel Xeon).", "Our DFT code, r²SCAN+rVV10 relaxation (10 atoms, 5×5×5 k-mesh, 2 steps): 16 s on 16 vCPUs (Intel Xeon).", "Our DFT code, r²SCAN+rVV10 single point with band energies, 2 runs (10 atoms, 3×3×3 k-mesh): 23 s (bands at 20 k-points) and 28 s (bands at 2 k-points) on 4 vCPUs (Intel Xeon)."]}}